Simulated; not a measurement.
{"formula": "Pd2V3TeS6", "space_group": "P-62m", "property": "relaxed structure and formation energy", "method": {"name": "r²SCAN", "program": "dft", "known_error": "On compounds other than oxides and halides in our tests, it missed measured formation enthalpies by 0.06 eV per atom and volumes by 1.6% on average. Its competing phases and elements may have used any of our builds. Put on one zero, their energies agreed within 0.13 meV per atom in nine of ten, but about one magnetic run in fifty ended in another state."}, "notes": ["A learned potential took the relaxation's first steps, and DFT finished it. No distortion of lower symmetry was looked for, except any that an order of spins or orbitals brings, so the crystal may be unstable against one.", "The values with spin–orbit coupling rest on a further run, with no atom moved. All the others leave it out.", "The hull is built from a list of measured and predicted phases of these elements, in the same method. Most of those were relaxed by a learned potential and then loosely by DFT, which in a few left the potential's cell as it was.", "In our tests the cohesive energies of 22 transition metals missed by 0.4 eV per atom on average, and a compound carries its elements' errors in proportion.", "The states at the Fermi level are averaged over about 0.1 eV.", "A label such as S1 counts that element's sites, in the structure's order.", "Our list of phases has no other structure of this formula, so none was compared."], "values": {"formation_energy_eV_per_atom": -0.829, "energy_above_hull_meV_per_atom": 102, "cohesive_energy_eV_per_atom": 4.35, "band_gap_eV": 0.0, "states_at_fermi_level_per_eV_per_atom": 0.5, "unenhanced_sommerfeld_coefficient_mJ_per_K2_per_mol_of_atoms": 1.18, "density_g_per_cm3": 5.69, "volume_Å3_per_atom": 16.69, "magnetic_order": "none", "formation_energy_with_spin_orbit_eV_per_atom": -0.827, "band_gap_with_spin_orbit_eV": 0.0, "states_at_fermi_level_with_spin_orbit_per_eV_per_atom": 0.52, "dimensions_of_bonding": 3, "is_polar": false, "nearest_neighbours_Å": {"V–S": 2.31, "Pd–S": 2.38, "Te–S": 2.57}, "neighbours": {"Pd": "2 S at 2.38 Å (180° apart), 3 Pd at 3.15 Å and 3 Te at 3.15 Å", "V": "6 S (2 at 2.31 and 4 at 2.33 Å) and 4 V at 3.08 Å [VS₆ trigonal prism]", "Te": "2 S at 2.57 Å (180° apart) and 6 Pd at 3.15 Å", "S1": "3 V at 2.31 Å and 1 Te at 2.57 Å", "S2": "3 V at 2.33 Å and 1 Pd at 2.38 Å"}, "lowest_mixture_of_other_formulas": [{"formula": "V5S8", "space_group": "C2/m", "share_of_atoms": 0.406, "formation_energy_eV_per_atom": -1.2, "structure_is_from": "the Materials Project"}, {"formula": "PdS", "space_group": "P4_2/m", "share_of_atoms": 0.25, "formation_energy_eV_per_atom": -0.467, "structure_is_from": "the Materials Project"}, {"formula": "V3S4", "space_group": "C2/m", "share_of_atoms": 0.219, "formation_energy_eV_per_atom": -1.304, "structure_is_from": "the Materials Project"}, {"formula": "PdTe2", "space_group": "P-3m1", "share_of_atoms": 0.125, "formation_energy_eV_per_atom": -0.334, "structure_is_from": "the Materials Project"}], "energy_above_that_mixture_meV_per_atom": 102}, "structure": {"cell": {"a": 5.454, "c": 7.773}, "sites": [["Pd", "2c", "1/3", "2/3", 0], ["V", "3g", 0.3487, 0, 0.5], ["Te", "1a", 0, 0, 0], ["S", "2e", 0, 0, 0.3303], ["S", "4h", "1/3", "2/3", 0.3061]], "relaxed_in": "r²SCAN", "before_relaxation": {"source": "a calculated one, made by putting other elements into a structure from the Materials Project or the Crystallography Open Database and relaxing it with the learned potential PET-OMat", "space_group": "P-62m", "cell": {"a": 5.439, "c": 7.848}, "sites": [["Pd", "2c", "1/3", "2/3", 0], ["V", "3g", 0.35, 0, 0.5], ["Te", "1a", 0, 0, 0], ["S", "2e", 0, 0, 0.3307], ["S", "4h", "1/3", "2/3", 0.3057]]}}, "notes_on_the_results": {"notes": ["Through its 6 S, V shares edges with 6 V. That count leaves out Pd and Te.", "The formation energy is relative to fcc Pd (ferromagnetic in r²SCAN, unlike the real metal; the moments lower that metal by about 10 meV per Pd atom), bcc V, trigonal Te and orthorhombic S₈.", "No lower state came from starting with parallel or opposed spins."]}, "run_times": {"relaxation_and_ground_state": ["r²SCAN single point, 10 runs (12 atoms): from 13 s (245 k-points, light settings) to 27 s (567 k-points) on 4 vCPUs (AMD EPYC), summing to 3.2 min.", "r²SCAN single point, 9 runs (spin-polarised, light settings): from 13 s (24 atoms, 147 k-points) to 53 s (24 atoms, 120 k-points) on 16 vCPUs (AMD EPYC), summing to 4.5 min.", "r²SCAN relaxation (12 atoms, 245 k-points, 6 steps): 8 s on 16 vCPUs (AMD EPYC).", "r²SCAN single point with band energies (12 atoms, 245 k-points, bands at 109 k-points): 13 s on 16 vCPUs (AMD EPYC).", "r²SCAN single point with density of states (12 atoms, 108 k-points, 864-point k-mesh for the density of states): 27 s on 4 vCPUs (AMD EPYC).", "r²SCAN+SOC single point with density of states (12 atoms, 108 k-points, 864-point k-mesh for the density of states): 26 s on 16 vCPUs (AMD EPYC).", "Together these used 99 vCPU-minutes."]}}